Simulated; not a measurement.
{"formula": "Y5NiRh4", "space_group": "P4/mmm", "property": "Bader charges", "method": {"name": "r²SCAN, with Bader's analysis of the density", "program": "our DFT code", "known_error": "In our tests on over 100 crystals, our DFT code's and VASP's mean charges of an element differed by 0.01 e in the median, and by about 0.3 e at most, in perchlorates, where our DFT code's match a calculation with all the electrons."}, "notes": ["Sites are numbered by element in the order of the structure's list, and are given only where an element's atoms differ by 0.05 e or more.", "A Bader charge is not an oxidation state: in a salt it's usually smaller, and in an alloy it also counts how the atoms share the space.", "Our own script averages the atoms' charges, and gives any maximum of the density on a bond between two like atoms of a non-metal or metalloid to those atoms.", "Electrons between the atoms, as in an electride, count as an atom's unless the density has a maximum there."], "values": {"mean_charges_e": {"Y": 1.59, "Ni": -1.43, "Rh": -1.63}, "charges_of_unlike_sites_e": {"Y1": 1.61, "Y2": 1.61, "Y3": 1.56}, "mean_basin_volumes_Å3": {"Y": 14.7, "Ni": 22.5, "Rh": 25.4}}, "structure": {"cell": {"a": 3.394, "c": 17.178}, "sites": [["Y", "1a", 0, 0, 0], ["Y", "2g", 0, 0, 0.2013], ["Y", "2g", 0, 0, 0.4019], ["Ni", "1d", 0.5, 0.5, 0.5], ["Rh", "2h", 0.5, 0.5, 0.1008], ["Rh", "2h", 0.5, 0.5, 0.3019]], "relaxed_in": "r²SCAN", "starting_structure": "a calculated one from the Alexandria database"}, "ground_state": {"method": "r²SCAN", "program": "our DFT code", "energy_above_hull_meV_per_atom": 14, "magnetic_order": "none"}, "run_times": {"this_property": ["Our DFT code, r²SCAN single point with Bader charges (10 atoms, 484 k-points): 28 s on 4 vCPUs (AMD EPYC)."]}}